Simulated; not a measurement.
{"property": "adsorption energy", "adsorbate": "CoCp2", "adsorbate_name": "bis(cyclopentadienyl)cobalt", "adsorbate_formula": "C10H10Co", "surface": "bare Pd(111)", "series": ["Adsorption of the compounds MCp2 on bare Pd(111), changing the central atom M", "Adsorption of CoCp2 on the close-packed faces of bare metals, changing the metal"], "definition": "The energy of the slab with one adsorbate, less those of the relaxed clean slab and the free adsorbate, so that a negative one means binding. It has no zero-point, thermal or spin–orbit term.", "method": "Plane-wave PAW DFT, with a dipole correction and Gaussian smearing of 0.2 eV, extrapolated to none. r²SCAN+rVV10 relaxed the slabs at a cutoff of 570 eV with a shifted 2×2 mesh, and their energies are single points with a shifted 3×3 mesh. rev-vdW-DF2 and vdW-DF2 each relaxed the lowest structure and its references again, with no search of its own (so a looser form may be lower in it) and with the slab scaled to its own lattice, at 510 eV (570 for vdW-DF2). The free adsorbate is in a box, at Γ with 0.01 eV of smearing, relaxed from a conformer that the learned potential OrbMol chose. The DFT code's cutoffs are the middle of a smooth edge, and its single points have its search for lower electronic states. Its runs with the adsorbate are spin-polarised, with a free moment.", "slab": "The slab was cut from the bulk crystal, with 4 atomic layers. The lowest 2 are held at the bulk's places. Its cell has 64 Pd, and one adsorbate on one side, which is 0.95 per nm².", "search": "The learned potential PET-MAD with D3 and another learned potential proposed poses from 240 starts and 48 further moves. DFT took a few steps in 14 trials, and went on to relax 4. The search was for the whole molecule, and didn't look for its reactions, whose products may lie much lower. A further search with PET-MAD, from 80 more starts, let the molecule's ligands slip on its metal, and DFT's trials include its best whole poses. Starts were put in contact, so a barrier may lie between the gas and a structure here.", "known_errors": "Against 16 measured energies of NH₃ and small organic molecules on Cu, Ag, Au and Pt, r²SCAN+rVV10 failed our check. It missed them by 0.22 eV on average (31% of their mean), always binding too strongly, and changes between like cases by 0.22 eV (42%). The other methods' errors in the energies were 11% in rev-vdW-DF2, 34% in vdW-DF2 and 55% in RPBE (4 cases). None of those adsorbates had Co. Against the RPA on its own structures, on Cu, Ru, Mo and TiN, r²SCAN+rVV10 bound molecules more strongly by 0.42 eV on average (44%, in 38 cases), and atoms and radicals by 0.45 eV (12%, in 17). rev-vdW-DF2 did so by 21% and 13%. In 70 random cases, two searches that were at least as thorough as this one differed by over 0.05 eV in five (by up to 1.2 eV, or about 50%), and in a sixth only one of them found a minimum with the molecule whole. So a lower structure is missed in a few per cent or more. In 25 cases, 1.3 to 2 times the area moved the energy by 0.02 eV on average (1%), and 0.19 at most. On ten metallic faces two more held layers moved CO's and O's energies by 0.06 eV on average (2%), and by 0.13 at most.", "notes": ["A ligand has slipped or loosened, so that 4 of the molecule's 10 Co–C bonds are still near a normal length.", "Relaxed again without the adsorbate, the slab ended magnetic, and 0.81 eV below its first state in r²SCAN+rVV10, and the energies count from that lower one."], "doubts": ["Some of these results are doubtful; see the notes after them."], "adsorption_energy_eV": {"r²SCAN+rVV10": -2.27, "rev-vdW-DF2": -1.87, "vdW-DF2": -0.88}, "agreement": "The 3 functionals agree on the sign. They span 1.39 eV, or 61% of r²SCAN+rVV10's value.", "in_r²SCAN+rVV10": {"geometry": {"about": "A bond here is a distance within 0.4 Å of the sum of two covalent radii, or 0.3 Å with H.", "binding": "Its Co is bonded to 4 Pd of the surface; 4 of its C are each bonded to 1 Pd of the surface. Within the adsorbate 6 Co–C bonds opened.", "bonds_to_the_surface": {"adsorbate Co (which had bonds to 10 C) to surface Pd": {"ang": [2.43, 2.43, 2.85, 2.95], "bond_index_ICOBI": [0.32, 0.31, 0.15, 0.12]}, "adsorbate C (which had bonds to 2 C, 1 H and 1 Co) to surface Pd": {"ang": [2.14, 2.15, 2.17, 2.17], "bond_index_ICOBI": [0.44, 0.43, 0.35, 0.35]}}, "height_of_its_lowest_Co_over_the_outermost_Pd_ang": 1.87, "its_most_changed_bonds_free_and_adsorbed_ang": {"Co–C": [[2.123, 3.478], [2.123, 3.456], [2.065, 3.035], [2.054, 3.016]], "C–C": [[1.414, 1.472], [1.424, 1.473], [1.405, 1.437], [1.405, 1.437]], "C–H": [[1.078, 1.094], [1.078, 1.093], [1.079, 1.091], [1.08, 1.09]]}, "largest_move_in_the_slab_but_for_H_ang": {"Pd": 0.21}, "shortest_distance_to_its_periodic_images_ang": 2.52}, "parts_of_the_energy_eV": {"straining_the_slab": 0.32, "straining_the_adsorbate": 4.38, "between_its_periodic_images_without_the_slab": -0.03, "joining_the_two_in_those_shapes": -6.94}, "rVV10's_term_within_the_whole_eV": -1.04, "bader_charges_e": {"net_on_the_adsorbate's_atoms": 0.23, "at_its_closest_bonds_before_and_after": {"adsorbate C (which had bonds to 2 C, 1 H and 1 Co)": [-0.13, -0.08], "adsorbate Co (which had bonds to 10 C)": [0.79, 0.73], "surface Pd": [-0.04, -0.12]}}, "dipole_of_the_free_adsorbate_debye": 0.04, "work_function_clean_and_covered_eV": [5.27, 4.03], "d_band_centre_of_the_clean_site_from_the_fermi_level_eV": {"Pd": -1.82}, "moments_muB": {"free_adsorbate": 1.0, "clean_slab": 25.04, "slab_with_the_adsorbate": 25.24, "of_which_on_the_adsorbate_by_hirshfeld": 2.09, "largest_on_an_atom_of_the_slab": {"Pd": 0.46}}, "other_relaxed_structures": [{"binding": "3 of its C are each bonded to 1 Pd of the surface.", "closest_bonds": ["adsorbate C (which had bonds to 2 C, 1 H and 1 Co) to surface Pd, 2.35 Å", "adsorbate C (which had bonds to 2 C, 1 H and 1 Co) to surface Pd, 2.36 Å"], "moment_muB": 23.65, "energy_from_the_same_zero_eV": -2.14}, {"binding": "No atom of it is within bonding distance of the surface, and it has no ordinary hydrogen bond.", "moment_muB": 23.89, "energy_from_the_same_zero_eV": -1.62}, {"binding": "It is split into C10H9Co (bonded to the surface's Pd) and H (bonded to the surface's Pd). Within the adsorbate 1 C–H bond opened.", "moment_muB": 22.85, "energy_from_the_same_zero_eV": -1.92}], "structure": {"about": "In Å, from the slab's nearest atom, with z along the outward normal.", "cell_ang": [[11.004, 0.0, 0.0], [-5.502, 9.529, 0.0], [0.0, 0.0, 28.0]], "adsorbate": ["Co 0.00 -2.43 1.68", "C -2.19 -5.09 1.94", "C -2.43 -3.91 2.69", "C -1.20 -3.41 3.19", "C -0.14 -4.26 2.72", "C -0.74 -5.32 1.93", "H -2.92 -5.91 1.93", "H -3.40 -3.49 2.91", "H -1.13 -2.68 3.99", "H 0.84 -4.36 3.17", "H -0.34 -6.33 1.99", "C 0.70 0.49 1.96", "C 0.13 -0.60 2.74", "C 1.22 -1.43 3.18", "C 2.43 -0.90 2.68", "C 2.16 0.29 1.95", "H 0.28 1.49 2.05", "H -0.84 -0.53 3.20", "H 1.17 -2.19 3.96", "H 3.41 -1.30 2.88", "H 2.86 1.12 1.95"], "nearest_atoms_of_the_slab": ["Pd 0.00 0.00 0.00", "Pd -0.01 -4.74 0.00", "Pd -2.77 -4.73 -0.12", "Pd 2.75 -0.01 -0.12", "Pd 1.45 -2.39 -0.27", "Pd -1.46 -2.34 -0.27", "Pd -1.37 -7.16 -0.29", "Pd 1.36 2.42 -0.28", "Pd 1.38 -7.14 -0.22", "Pd -1.39 2.39 -0.22", "Pd 4.14 -2.39 -0.21", "Pd -4.16 -2.35 -0.21", "Pd -5.52 -4.75 -0.22", "Pd 5.50 0.01 -0.22"]}}, "as_the_other_functionals_relaxed_it": {"rev-vdW-DF2": {"lattice_longer_by_percent": 0.6, "bond_from_its_Co_to_Pd_ang": 2.39}, "vdW-DF2": {"lattice_longer_by_percent": 5.1, "bond_from_its_Co_to_Pd_ang": 2.5}}, "orbital_levels_from_the_vacuum_eV": {"about": "An empty level within 1.2 eV of the vacuum is left out.", "r²SCAN+rVV10": {"free_adsorbate": {"highest_filled": -3.04, "lowest_empty": -2.17}}}, "notes_on_the_results": {"doubts": ["It counts as whole, but has 6 Co–C bonds stretched by over 18%, and so has gone part of the way to a reaction."]}, "runs_below": "They are those on the slab with its adsorbate, and any that ran out of memory. The references' had like inputs, and are left out with their warnings. The first steps were stopped after six on purpose, which the DFT code can call a failure.", "run_times": ["relaxations with a learned potential, and not DFT (85 atoms): 25 s on one shared H100.", "search for poses with the learned potential PET-MAD-S 1.6.0 and D3, 2 runs (85 atoms): 900 to 1,018 s each on 16 vCPUs (AMD EPYC, Intel Xeon).", "r²SCAN+rVV10 first steps from several poses in the DFT code, 4 runs (85 atoms): 1,380 to 6,168 s each on 8 vCPUs (AMD EPYC, Intel Xeon).", "r²SCAN+rVV10 relaxation, 3 runs (85 atoms): 615 to 2,938 s each on 8 vCPUs (AMD EPYC, Intel Xeon).", "r²SCAN+rVV10 single point, 4 runs (85 atoms): 489 to 1,254 s each on 16 vCPUs (AMD EPYC, Intel Xeon).", "rev-vdW-DF2 relaxation (85 atoms): 738 s on 8 vCPUs (Intel Xeon).", "rev-vdW-DF2 single point (85 atoms): 382 s on 16 vCPUs (Intel Xeon).", "run in the DFT code that needed more memory: 275 s on 8 vCPUs (Intel Xeon).", "vdW-DF2 relaxation (85 atoms): 822 s on 16 vCPUs (Intel Xeon).", "vdW-DF2 single point (85 atoms): 1,025 s on 16 vCPUs (Intel Xeon)."]}